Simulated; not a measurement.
{"formula": "K3Mo2Cl9", "space_group": "P6_3/m", "property": "lattice thermal conductivity", "of": {"temperature_K": 600}, "method": {"name": "the phonons' Boltzmann equation by relaxation times, with three-phonon and isotope scattering but none by spins, and wave-like tunnelling between branches, on forces from r²SCAN+U+rVV10", "program": "The DFT code and phono3py 4.13, with our own scripts for the force constants", "known_error": "In our tests near 300 K, some in PBEsol, crystals that were too anharmonic for this method or had imaginary modes came out at 0.3 to 4 times the measured value."}, "notes": ["The forces are those of the antiferromagnetic state that was calculated, at 0 K. Heat that the spins carry is left out, and so is their scattering of phonons. That scattering would lower the lattice's part, above all where the spins are disordered. In our test at 300 K, MnF₂, MnO and MnTe, and NiO and Fe₂O₃ with a U, came out at 0.7 to 1.4 times their measured conductivities, but Cr₂O₃ at 3.4 times.", "An element's sites are numbered in the order in which the structure lists them.", "Wavevectors q are in the reciprocal axes of the conventional cell.", "The remaining notes are on the crystal's structure and ground state.", "r²SCAN+U+rVV10 can choose the wrong magnetic order, or give one to a crystal that really has none."], "caution": "Some of these results are doubtful; see the notes after them.", "structure": {"cell": {"a": 6.967, "c": 17.639}, "sites": [["K", "2a", 0, 0, 0.25], ["K", "4f", "1/3", "2/3", 0.0611], ["Mo", "4f", "1/3", "2/3", 0.6616], ["Cl", "6h", -0.0046, 0.4574, 0.25], ["Cl", "12i", 0.1245, 0.3378, 0.5868]], "relaxed_in": "r²SCAN+U+rVV10 (U = 2.7 eV on Mo)", "starting_structure": "a measured one from the Crystallography Open Database"}, "values": {"conductivity_W_per_m_K": null}, "ground_state": {"method": "r²SCAN+U+rVV10", "program": "dft", "energy_above_hull_meV_per_atom": 16, "magnetic_order": "antiferromagnetic"}, "notes_on_the_results": {"notes": ["The conductivity isn't settled, since the fitted force constants give imaginary phonons, among them one of 8i cm⁻¹ at q = (1/6, 0, 0) (in the Brillouin zone of P6_3/m), moving the atoms mostly along c, with 54% of its kinetic energy on Cl (38% on Cl2 and 15% on Cl1), 28% on Mo and 18% on K (13% on K2), which may be the fit's error or a real instability.", "With the imaginary modes simply left out, phono3py gives 0.32 W/(m K) at 600 K, as a mean over directions, with principal values from 0.31 to 0.34. That is by relaxation times and tunnelling, and without four-phonon scattering. It may be far off, and counts as no value. In our test in DFT, five real crystals with modes of up to 110i cm⁻¹ came out at 0.3 to 1.9 times their measured conductivities.", "Its harmonic spectrum, by frozen waves, leaves it unsettled whether any mode is imaginary. The lowest came out at 6i cm⁻¹ at A.", "The remaining notes are on the crystal's structure and ground state.", "Its cell's c ends 6% longer than in the measured structure from which it began, which is beyond the usual error.", "A U works against bonds between atoms of Mo or W, and favours moments in their place. In this crystal, atoms of Mo or W have moments, and their polyhedra share edges or faces. Not all such neighbours really bond. But if these do, their moments, their couplings and the gap may be false, and a form with shorter bonds may be more stable.", "The gap in r²SCAN+U+rVV10 may be too narrow, but a U on Mo or W can also open a gap in a crystal that is really a metal."]}, "run_times": {"this_property": ["Drawing of randomly displaced supercells: 3 s on 4 vCPUs (AMD EPYC).", "r²SCAN+U+rVV10 single point, 54 runs (spin-polarised): from 20 s (140 atoms, 1 k-point) to 84 s (140 atoms, 2 k-points) on 16 vCPUs (AMD EPYC), summing to 35 min.", "PBEsol+U single point (28 atoms, 32 k-points, spin-polarised): 20 s on 4 vCPUs (AMD EPYC).", "PBEsol+U single point (28 atoms, 54 k-points, spin-polarised): 21 s on 16 vCPUs (AMD EPYC).", "PBEsol+U relaxation (28 atoms, 32 k-points, spin-polarised, 6 steps): 28 s on 16 vCPUs (AMD EPYC).", "PBEsol+U single point with band energies, 2 runs (28 atoms, 54 k-points, spin-polarised): 27 s (bands at 7 k-points) and 48 s (bands at 31 k-points) on 16 vCPUs (AMD EPYC).", "PBEsol+U DFPT permittivity and Born charges with their ground state (28 atoms, 32 k-points, further k-points of its own for the field's response, spin-polarised): 76 s on 16 vCPUs (AMD EPYC).", "phono3py, harmonic phonons, after a fit of force constants to given forces (28 atoms, 243 q-points): 89 s on 16 vCPUs (AMD EPYC).", "phono3py, phonon Boltzmann transport by relaxation times with three-phonon scattering, after a fit of force constants to given forces (28 atoms, 243 q-points): 3.9 min on 16 vCPUs (AMD EPYC).", "Together these used 12 vCPU-hours."]}}